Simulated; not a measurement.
{"formula": "SrMnAuP", "space_group": "P4/nmm", "property": "Mössbauer parameters", "of": {"nucleus": "197Au"}, "method": {"name": "r²SCAN", "program": "dft", "known_error": "Those of linear gold(I) were 11 to 38% too small, and those of square-planar gold(III) up to 1.9 mm/s off, most of all where the measured one is near zero. These runs use the DFT code's usual PAW data, as the ground state did."}, "notes": ["The hyperfine field rests on the calculated magnetic order, leaves out its orbital and dipolar parts, which can be as large, and isn't given as a value. It has hardly been tested at this nucleus, and may be several times off.", "Spin–orbit coupling is left out, which can move the gradients at and beside Au. In our tests it moved some heavy elements' by next to nothing, and Bi's in Bi₂Se₃ by over half.", "The gradients are those of the magnetic state, whose order, uneven filling of the orbitals or slight distortion can give a site a gradient or an asymmetry that the structure's symmetry forbids.", "The line was fitted to shifts from −1.47 to +2.45 mm/s, so one outside that range may be further off.", "The remaining notes are on the crystal's structure and ground state.", "r²SCAN can give a metal moments that are too large, or that the real one lacks, and can choose the wrong order."], "structure": {"origin_choice": 2, "cell": {"a": 3.957, "c": 11.072}, "sites": [["Sr", "2c", 0.25, 0.25, 0.2699], ["Mn", "2a", 0.75, 0.25, 0], ["Au", "2b", 0.75, 0.25, 0.5], ["P", "2c", 0.25, 0.25, 0.8721]], "relaxed_in": "r²SCAN", "starting_structure": "a calculated one from the Alexandria database"}, "values": {"sites": {"Au": {"isomer_shift_mm_per_s": null, "quadrupole_splitting_mm_per_s": 4.37, "Vzz_1e21_V_per_m2": 41.2, "asymmetry": 0, "Vzz_axis": "along c", "contact_hyperfine_field_T": null}}}, "ground_state": {"method": "r²SCAN", "program": "dft", "energy_above_hull_meV_per_atom": 61, "magnetic_order": "antiferromagnetic"}, "notes_on_the_results": {"notes": ["The parameters are for atoms at rest. Velocities are for the γ ray of 77.3 keV. The splitting has the sign of eQVzz, for the ground level's tabulated quadrupole moment Q of +547 mb (Stone, IAEA, INDC(NDS)-0833, 2021).", "At Au the isomer shift comes out as +4.30 mm/s.", "At Au the calculation gives a contact hyperfine field of zero.", "By Löwdin's projections in the DFT code, Au's d orbitals hold 9.69 electrons, and dxy + dx²−y² − (dxz + dyz)/2 − dz² is 0.00, with z along the axis of Vzz. These counts move charge from anions to cations, so they compare only between sites with like neighbours, and to about 0.03 electron. A positive imbalance makes Vzz more positive, but uneven p orbitals, which aren't counted, often outweigh it.", "The isomer shift is against a source in Pt, from the density at the nucleus by a straight line that is fitted to the measured shifts of 12 sites. It misses those by nearly a fifth of their range, so the shift isn't given as a value."]}, "run_times": {"this_property": ["r²SCAN single point with electric field gradients (16 atoms, 512 k-points, spin-polarised): 74 s on 16 vCPUs (Intel Xeon).", "r²SCAN single point with electric field gradients on a coarser k-mesh as a check (16 atoms, 324 k-points, spin-polarised): 5.9 min on 4 vCPUs (Intel Xeon).", "r²SCAN single point (16 atoms, 324 k-points, spin-polarised): 28 s on 16 vCPUs (AMD EPYC).", "Together these used 51 vCPU-minutes."]}}